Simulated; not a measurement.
{"formula": "EuF2", "space_group": "Fm-3m", "property": "the elastic constants, and the bulk, shear and Young's moduli", "method": {"name": "small strains, starting from the crystal as relaxed in RPBE", "program": "our DFT code", "run_in": "RPBE", "as_run": ["Our DFT code strained the relaxed crystal, in RPBE."], "in_general": "The cell is strained slightly along each independent direction, its atoms are relaxed, and the elastic constants are read from the stresses, in the ground state's own method and magnetic order. The moduli are Hill's means for a dense polycrystal at 0 K. They say how a perfect crystal gives at first, and nothing of when it yields or breaks. Our DFT code, VASP or ABINIT gives the forces and stresses, and our own scripts fit the constants to them. Outside our DFT code they also relax the atoms, and they correct VASP's stress for its cutoff.", "caveats": ["The ground state's runs didn't search the filling of the open d or f shell, so a state of lower energy, perhaps with a gap, may have been missed."]}, "notes": ["Our DFT code strained the relaxed crystal, in RPBE."], "values": {"bulk_modulus_in_GPa": 55, "shear_modulus_in_GPa": 26, "Young's_modulus_in_GPa": 68}, "structure": {"cell": {"a": 5.996}, "sites": [["Eu", "4a", 0, 0, 0], ["F", "8c", 0.25, 0.25, 0.25]], "relaxed_in": "RPBE", "starting_structure": "a measured one from the Crystallography Open Database"}, "notes_on_the_results": {"notes": ["Elastic constants in GPa (atoms relaxed under strains of about 2%): C₁₁ = 99.5, C₁₂ = 32.4, C₄₄ = 22.1.", "A polycrystal, by Hill's mean: bulk modulus 54.8 GPa, shear modulus 26.1 GPa, Young's modulus 67.6 GPa, Poisson's ratio 0.29."]}, "run_times": {"this_calculation": ["Our DFT code, RPBE relaxation in a fixed cell for the elastic constants, 2 runs (3 atoms, 17×17×17 k-mesh, spin-polarised, 3 steps): 25 to 93 s each on 16 vCPUs (Intel Xeon).", "Our DFT code, RPBE relaxation in a fixed cell for the elastic constants (3 atoms, 17×17×17 k-mesh, spin-polarised, 1 step): 15 s on 4 vCPUs (Intel Xeon).", "Together these used 32 vCPU-minutes."]}}